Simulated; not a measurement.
{"formula": "MgCoSb", "space_group": "R-3m", "property": "altermagnetism and spin splitting", "method": {"name": "r²SCAN", "program": "dft", "known_error": "Its classing of a given order agreed with a second analysis for all 137 antiferromagnets in our tests, so it is as sure as the calculated order and structure."}, "notes": ["The values leave out spin–orbit coupling.", "The remaining notes are on the crystal's structure and ground state.", "r²SCAN puts the magnetic metals Cr, Fe and Co too low in energy beside many of their compounds, so one that has been made can seem unstable, most of all where that element is among its competing phases.", "r²SCAN can give a metal moments that are too large, or that the real one lacks, and can choose the wrong order."], "caution": "The crystal's structure or ground state is in some doubt; see the notes after the results.", "structure": {"cell": {"a": 4.318, "c": 20.074}, "sites": [["Mg", "6c", 0, 0, 0.2382], ["Co", "6c", 0, 0, 0.3699], ["Sb", "3a", 0, 0, 0], ["Sb", "3b", 0, 0, 0.5]], "relaxed_in": "r²SCAN", "starting_structure": "a calculated one from the Alexandria database"}, "values": {"is_altermagnet": false, "largest_spin_moment_within_a_sphere_μB": 1.12}, "ground_state": {"method": "r²SCAN", "program": "dft", "energy_above_hull_meV_per_atom": 165, "magnetic_order": "antiferromagnetic"}, "notes_on_the_results": {"notes": ["In the calculated order, spins are opposed in 1/3 of the Co–Co pairs at 2.89 Å. The real crystal's pattern can be another.", "It isn't an altermagnet, since a translation takes one spin's atoms to the other's, which makes the two spins' bands the same at every k-point. None of the orders that were searched is one.", "The remaining notes are on the crystal's structure and ground state.", "Another structure of this formula, one from Alexandria in space group P4/nmm, lies 68 meV per atom below the crystal.", "In its magnetic order, a distortion strains the crystal by up to 0.3% and shifts atoms by up to 0.02 Å, which is averaged out in the structure that is given."]}}